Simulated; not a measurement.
{"formula": "Ni9Ga2Al", "space_group": "P4/mmm", "property": "Bader charges", "method": {"name": "r²SCAN, with Bader's analysis of the density", "program": "our DFT code", "known_error": "In our tests on over 100 crystals, our DFT code's and VASP's mean charges of an element differed by 0.01 e in the median, and by about 0.3 e at most, in perchlorates, where our DFT code's match a calculation with all the electrons."}, "notes": ["Sites are numbered by element in the order of the structure's list, and are given only where an element's atoms differ by 0.05 e or more.", "A Bader charge is not an oxidation state: in a salt it's usually smaller, and in an alloy it also counts how the atoms share the space.", "Our own script averages the atoms' charges, and gives any maximum of the density on a bond between two like atoms of a non-metal or metalloid to those atoms.", "Electrons between the atoms, as in an electride, count as an atom's unless the density has a maximum there.", "The remaining notes are on the crystal's structure and ground state.", "r²SCAN can give a metal moments that are too large, or that the real one lacks, and can choose the wrong order."], "values": {"mean_charges_e": {"Ni": -0.33, "Ga": 0.46, "Al": 2.05}, "charges_of_unlike_sites_e": {"Ni1": -0.65, "Ni2": -0.15, "Ni3": -0.16, "Ni4": -0.42}, "mean_basin_volumes_Å3": {"Ni": 11.7, "Ga": 10.9, "Al": 5.0}}, "structure": {"cell": {"a": 3.534, "c": 10.611}, "sites": [["Ni", "1a", 0, 0, 0], ["Ni", "2e", 0, 0.5, 0.5], ["Ni", "2g", 0, 0, 0.3332], ["Ni", "4i", 0, 0.5, 0.166], ["Ga", "2h", 0.5, 0.5, 0.3332], ["Al", "1c", 0.5, 0.5, 0]], "relaxed_in": "r²SCAN", "starting_structure": "a calculated one from the Alexandria database"}, "ground_state": {"method": "r²SCAN", "program": "our DFT code", "energy_above_hull_meV_per_atom": 0, "magnetic_order": "ferromagnetic"}, "run_times": {"this_property": ["Our DFT code, r²SCAN single point with Bader charges (12 atoms, 726 k-points, spin-polarised): 37 s on 16 vCPUs (AMD EPYC)."]}}